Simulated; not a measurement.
{"formula": "Cs4BeBi2", "space_group": "R-3m", "property": "effective masses", "method": {"name": "r²SCAN+rVV10 without spin–orbit coupling or phonons, as the bare bands' conductivity masses, averaged over each edge's carriers at 300 K", "program": "The DFT code and BoltzTraP2 26.3.1", "known_error": "Without spin–orbit coupling, masses in compounds of Tl, Pb, Bi, Po or At can be far off, and in our tests on two lead chalcogenides were about four times the measured ones or more."}, "notes": ["A carrier's mass is the harmonic mean over directions.", "The distance to the next band is the least at one k-point, among the states within 0.1 eV of the edge.", "Spin–orbit coupling on its heavy atoms can change the masses markedly.", "Coordinates of k are in the reciprocal axes of the conventional cell.", "The remaining notes are on the crystal's structure and ground state.", "Without spin–orbit coupling, the gap in r²SCAN+rVV10 of a compound of Pb, Bi or Po can be far wider than the real one, as it is in PbTe and Bi₂Te₃.", "With spin–orbit coupling a gap in r²SCAN+rVV10 is usually too narrow, so it needn't be nearer the real one than the gap without."], "structure": {"cell": {"a": 6.458, "c": 29.758}, "sites": [["Cs", "6c", 0, 0, 0.2077], ["Cs", "6c", 0, 0, 0.3625], ["Be", "3a", 0, 0, 0], ["Bi", "6c", 0, 0, 0.0785]], "relaxed_in": "r²SCAN+rVV10", "starting_structure": "a calculated one from the Alexandria database"}, "values": {"electron_mass_mₑ": 0.29, "electron_masses_by_direction_mₑ": {"in the ab plane": 0.31, "along c": 0.26}, "electron_density_of_states_mass_mₑ": 0.28, "effective_density_of_conduction_states_at_300_K_per_cm3": 3.8e+18, "conduction_bottom_at": "Γ", "distance_to_the_next_conduction_band_eV": 1.0, "hole_mass_mₑ": 1.7, "hole_masses_by_direction_mₑ": {"in the ab plane": 1.9, "along c": 1.5}, "hole_density_of_states_mass_mₑ": 3.6, "effective_density_of_valence_states_at_300_K_per_cm3": 1.7e+20, "valence_top_at": "zone-boundary point k = (0.5, 0, 0.5)", "distance_to_the_next_valence_band_eV": 0.12}, "ground_state": {"method": "r²SCAN+rVV10", "program": "dft", "energy_above_hull_meV_per_atom": 45, "magnetic_order": "none"}, "run_times": {"this_property": ["r²SCAN+rVV10 single point with band energies, 2 runs (7 atoms, 36 k-points): 14 s (bands at 27 k-points) and 20 s (bands at 28 k-points) on 4 vCPUs (Intel Xeon).", "r²SCAN+rVV10 single point with band energies, 4 runs (7 atoms, 36 k-points): from 9 s (bands at 127 k-points) to 25 s (bands at 320 k-points) on 16 vCPUs (Intel Xeon), summing to 60 s.", "BoltzTraP2, band interpolation and Boltzmann transport (7 atoms, 4 bands, 321 irreducible k-points): 12 s on 4 vCPUs (AMD EPYC).", "Together these used 19 vCPU-minutes."]}}